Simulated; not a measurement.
{"formula": "Ta3SiC", "space_group": "Cmcm", "property": "thermal expansion", "method": {"name": "the quasi-harmonic approximation to first order (Grüneisen's relation), by finite displacements in r²SCAN", "program": "The DFT code for the forces and stresses, with our own scripts for the phonons and their sums", "known_error": "In our test of r²SCAN on 24 metals, mostly elements, the mean coefficient near 300 K was typically 10% from the measured one, and nine in ten were within 27%, while along an axis r²SCAN and PBEsol differed by up to 7 × 10⁻⁶/K in seven metals, and by 17 in a layered one."}, "notes": ["The phonons are frozen waves at 2 special wavevectors, in supercells of up to 20 atoms, with the crystal pulled and pushed by up to 0.8%.", "The modes and the stiffness are kept as at 0 K, so above 300 K a real crystal's coefficient usually rises further than these do.", "The full quasi-harmonic approximation, which lets the crystal soften as it swells and here, as a simplification, takes each frequency as a straight line in the strain, is no surer than the first order.", "In our test, a finer set of wavevectors typically moved the Grüneisen parameter of a group of modes by under 0.1, but by up to 0.4, and its mean frequency by up to 6%.", "The listed modes are at the volume of 0 K, and their Grüneisen parameters are for pressure from all sides. A single mode's is less sure than a group's, above all at a low frequency.", "In a metal the axes are much less sure than their mean.", "Left out are defects, melting and other changes of phase, and any anharmonicity beyond the modes' shift with strain.", "A mean coefficient is over the directions, and at one temperature unless a range is named. The bulk moduli are Reuss's bound. Those at 0 and 300 K are the static lattice's at those temperatures' volumes, so they have only the softening that comes from swelling. The modes are grouped by frequency, and their Grüneisen parameters are weighted by heat capacity. Those, the thermal pressures and any compliances are at the volume of 0 K with zero-point motion, and the mean coefficient is the thermal pressure over three times the modulus there.", "Wavevectors q are in the reciprocal axes of the conventional cell.", "The values leave out spin–orbit coupling."], "structure": {"cell": {"a": 3.315, "b": 10.414, "c": 8.204}, "sites": [["Ta", "4c", 0, 0.0568, 0.25], ["Ta", "8f", 0, 0.3631, 0.0547], ["Si", "4c", 0, 0.7444, 0.25], ["C", "4a", 0, 0, 0]], "relaxed_in": "r²SCAN", "starting_structure": "a calculated one from the Open Quantum Materials Database"}, "values": {"mean_linear_expansion_at_300_K_1e-6_per_K": 5.6, "expansion_by_axis_at_300_K_1e-6_per_K": {"a": 2.6, "b": 7.8, "c": 6.5}, "thermal_pressure_by_axis_at_300_K_MPa_per_K": {"a": 3.6, "b": 4.2, "c": 4.9}, "compliances_at_0_K_per_TPa": {"S11": 3.87, "S22": 4.34, "S33": 2.63, "S12": -1.8, "S13": -0.8, "S23": -0.82}, "mean_linear_expansion_by_temperature_1e-6_per_K": {"100 K": 3.2, "200 K": 4.9, "300 K": 5.6, "400 K": 6.0, "500 K": 6.3, "700 K": 6.5, "1000 K": 6.7, "1300 K": 6.8}, "mean_linear_expansion_from_300_to_1000_K_1e-6_per_K": 6.4, "fully_quasi_harmonic_expansion_at_300_K_1e-6_per_K": 5.8, "electrons_part_of_expansion_1e-6_per_K": 0.1, "mean_gruneisen_parameter_at_300_K": 1.72, "mean_frequency_by_third_of_the_modes_cm-1": {"lowest": 112, "middle": 206, "highest": 529}, "gruneisen_parameter_by_third_of_the_modes": {"lowest": 1.8, "middle": 1.7, "highest": 1.6}, "part_of_mean_expansion_by_third_of_the_modes_1e-6_per_K": {"lowest": 2.3, "middle": 2.1, "highest": 1.2}, "thermal_pressure_at_300_K_MPa_per_K": 4.2, "zero_point_swelling_percent_of_volume": 0.38, "volume_at_300_K_Å3_per_atom": 14.26, "density_at_300_K_g_per_cm3": 13.57, "static_bulk_modulus_GPa": 252, "bulk_modulus_at_0_K_GPa": 249, "bulk_modulus_at_300_K_GPa": 246, "heat_capacity_at_constant_pressure_at_300_K_J_per_K_mol_atoms": 21.2, "specific_heat_at_300_K_J_per_g_K": 0.182, "electrons_part_of_heat_capacity_J_per_K_mol_atoms": 0.3, "calculated_wavevectors": [{"at": "q = (0, 0, 1/2)", "percent_of_zone": 50.0, "modes_as_cm-1_and_gruneisen_parameter": [[61, 1.2], [61, 1.2], [66, 1.4], [66, 1.4], [104, 1.7], [104, 1.7], [131, 2.7], [131, 2.7], [134, 1.6], [134, 1.6], [142, 1.8], [142, 1.8], [150, 2.0], [150, 2.0], [155, 1.6], [155, 1.6], [195, 1.92], [195, 1.92], [361, 1.63], [361, 1.63], [371, 1.7], [371, 1.7], [393, 1.69], [393, 1.69], [565, 1.69], [565, 1.69], [602, 1.41], [602, 1.41], [708, 1.36], [708, 1.36]]}, {"at": "q = (1/2, 1/2, 1/2)", "percent_of_zone": 50.0, "modes_as_cm-1_and_gruneisen_parameter": [[99, 1.9], [99, 1.9], [118, 1.9], [118, 1.9], [129, 2.0], [129, 2.0], [136, 1.9], [136, 1.9], [148, 1.7], [148, 1.7], [157, 1.7], [157, 1.7], [163, 1.6], [163, 1.6], [176, 1.67], [176, 1.67], [194, 1.65], [194, 1.65], [359, 1.83], [359, 1.83], [365, 1.65], [365, 1.65], [429, 1.46], [429, 1.46], [565, 1.62], [565, 1.62], [583, 1.52], [583, 1.52], [709, 1.33], [709, 1.33]]}]}, "ground_state": {"method": "r²SCAN", "program": "dft", "energy_above_hull_meV_per_atom": 12, "magnetic_order": "none"}, "notes_on_the_results": {"notes": ["The wavevectors were chosen by the learned potentials PET-OMAD and PET-MAD, which give 6.6 and 6.6 × 10⁻⁶/K for the mean coefficient at 300 K, on structures that the potentials relaxed and DFT didn't. To judge by them, this set may miss the mean coefficient by 0.2 × 10⁻⁶/K, and an axis by 1.9.", "No mode at these wavevectors has a negative Grüneisen parameter.", "In DFT the crystal has no imaginary mode at the wavevectors that were calculated for these numbers, near the volume that zero-point motion gives it. The electrons are smeared by 0.25 eV, which can hide an instability that comes from states near the Fermi level. The crystal is stable throughout the zone in the learned potentials PET-OMAD, PET-MAD and PET-OMat, on structures that the potentials relaxed and DFT didn't.", "A separate calculation of its harmonic spectrum, by frozen waves, found no imaginary mode at its own wavevectors."]}, "run_times": {"this_property": ["The learned potential PET-OMAD, relaxation, and quasi-harmonic phonons in supercells (10-atom unit cell): 75 s on 4 vCPUs (AMD EPYC).", "The learned potential PET-MAD, relaxation, and quasi-harmonic phonons in supercells (10-atom unit cell): 98 s on 4 vCPUs (AMD EPYC).", "The learned potential PET-OMat, relaxation, and quasi-harmonic phonons in supercells (10-atom unit cell): 75 s on 4 vCPUs (AMD EPYC).", "r²SCAN single point, 24 runs (10 atoms, 432 k-points): 36 to 62 s each on 4 vCPUs (Intel Xeon), summing to 19 min.", "r²SCAN single point, 84 runs (20 atoms, 108 k-points): 10 to 53 s each on 16 vCPUs, summing to 37 min.", "Together these used 11 vCPU-hours."]}}